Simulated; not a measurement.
{"formula": "Ca2LaIr", "space_group": "Pnma", "property": "relaxed structure and formation energy", "method": {"name": "r²SCAN", "program": "our DFT code", "known_error": "On alloys and other crystals with few anions or none in our tests, it missed measured formation enthalpies by 0.05 eV per atom and volumes by 1.5% on average. Its competing phases and elements may have used any of our builds. Put on one zero, their energies agreed within 0.13 meV per atom in nine of ten, but about one magnetic run in fifty ended in another state."}, "notes": ["A learned potential took the relaxation's first steps, and DFT finished it. No distortion of lower symmetry was looked for, except any that an order of spins or orbitals brings, so the crystal may be unstable against one.", "The values with spin–orbit coupling rest on a further run, with no atom moved. All the others leave it out. In our tests on six compounds, our DFT code and VASP differed by 0.01 eV per atom on average in the coupling's effect on the formation energy.", "The hull is built from a list of measured and predicted phases of these elements, in the same method. Most of those were relaxed by a learned potential and then loosely by DFT, which in a few left the potential's cell as it was.", "In our tests the cohesive energies of 22 transition metals missed by 0.4 eV per atom on average, and a compound carries its elements' errors in proportion.", "The states at the Fermi level are averaged over about 0.1 eV.", "The formation energy is relative to fcc Ca, double hcp La and fcc Ir."], "values": {"formation_energy_eV_per_atom": -0.421, "energy_above_hull_meV_per_atom": 19, "cohesive_energy_eV_per_atom": 4.23, "band_gap_eV": 0.0, "states_at_fermi_level_per_eV_per_atom": 0.59, "unenhanced_sommerfeld_coefficient_mJ_per_K2_per_mol_of_atoms": 1.38, "density_g_per_cm3": 5.55, "volume_Å3_per_atom": 30.78, "magnetic_order": "none", "formation_energy_with_spin_orbit_eV_per_atom": -0.399, "band_gap_with_spin_orbit_eV": 0.0, "states_at_fermi_level_with_spin_orbit_per_eV_per_atom": 0.61, "dimensions_of_bonding": 3, "is_polar": false, "nearest_neighbours_Å": {"La–Ir": 2.67, "Ca–Ir": 3.02}, "neighbours": {"Ca": "3 Ir (1 at 3.02, 1 at 3.16 and 1 at 3.35 Å), 4 Ca (1 at 3.51, 1 at 3.64 and 2 at 3.81 Å) and 3 La (1 at 3.73, 1 at 3.76 and 1 at 3.78 Å)", "La": "2 Ir at 2.67 and 2.77 Å (145° apart), 10 Ca at 3.73 to 4.04 Å and 2 La at 4.02 Å", "Ir": "2 La at 2.67 and 2.77 Å and 6 Ca (2 at 3.02, 2 at 3.16 and 2 at 3.35 Å)"}, "lowest_mixture_of_other_formulas": [{"formula": "Ca5Ir", "space_group": "Pnma", "share_of_atoms": 0.6, "formation_energy_eV_per_atom": -0.237, "structure_is_from": "the Materials Project"}, {"formula": "La5Ir3", "space_group": "P4/ncc", "share_of_atoms": 0.4, "formation_energy_eV_per_atom": -0.729, "structure_is_from": "the Materials Project"}], "energy_above_that_mixture_meV_per_atom": 12}, "structure": {"cell": {"a": 7.619, "b": 9.734, "c": 6.64}, "sites": [["Ca", "8d", 0.166, 0.0699, 0.168], ["La", "4c", 0.053, 0.25, 0.6526], ["Ir", "4c", 0.3714, 0.25, 0.4854]], "relaxed_in": "r²SCAN", "before_relaxation": {"source": "a calculated one from the Alexandria database", "space_group": "Pnma", "cell": {"a": 7.64, "b": 9.733, "c": 6.614}, "sites": [["Ca", "8d", 0.1691, 0.0685, 0.1642], ["La", "4c", 0.0483, 0.25, 0.6493], ["Ir", "4c", 0.372, 0.25, 0.4807]]}}, "notes_on_the_results": {"notes": ["The crystal lies 19 meV per atom above another structure of this formula, one from OQMD in space group Cmcm. That structure has a formation energy of −0.440 eV per atom and 31.5 Å³ per atom, and is listed with 8 atoms in its primitive cell. On its own mesh of k-points, that structure's gap is zero in r²SCAN.", "No lower state came from starting with parallel spins."]}, "run_times": {"relaxation_and_ground_state": ["The learned potential PET-MAD, first guess at the structure, which DFT may not use (16 atoms): 11 s on 4 vCPUs (AMD EPYC).", "Our DFT code, r²SCAN single point, 2 runs (16 atoms): 27 s (72 k-points, light settings) and 80 s (24 k-points, spin-polarised) on 4 vCPUs (Intel Xeon).", "Our DFT code, r²SCAN single point, 3 runs (16 atoms): from 17 s (72 k-points, spin-polarised, light settings) to 30 s (200 k-points) on 16 vCPUs, summing to 74 s.", "Our DFT code, r²SCAN relaxation (16 atoms, 90 k-points, 6 steps): 12 s on 16 vCPUs (AMD EPYC).", "Our DFT code, r²SCAN single point with band energies (16 atoms, 96 k-points, bands at 114 k-points): 29 s on 16 vCPUs (Intel Xeon).", "Our DFT code, r²SCAN single point with density of states (16 atoms, 54 k-points, 432-point k-mesh for the density of states): 30 s on 16 vCPUs (AMD EPYC).", "Our DFT code, r²SCAN+SOC single point with density of states (16 atoms, 54 k-points, 432-point k-mesh for the density of states): 1.8 min on 16 vCPUs (Intel Xeon).", "Together these used 75 vCPU-minutes."]}}